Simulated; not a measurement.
{"formula": "Li2SnCl6", "space_group": "P-31m", "property": "effective masses", "method": {"name": "r²SCAN+rVV10 without spin–orbit coupling or phonons, as the bare bands' conductivity masses, averaged over each edge's carriers at 300 K", "program": "The DFT code and BoltzTraP2 26.3.1", "known_error": "We have no test on bands as narrow as its holes', whose masses depend strongly on the functional, and whose real carriers often hop as small polarons, while in our tests the electrons' masses of 12 semiconductors were 8% off HSE06's."}, "notes": ["A carrier's mass is the harmonic mean over directions.", "The distance to the next band is the least at one k-point, among the states within 0.1 eV of the edge.", "The remaining notes are on the crystal's structure and ground state.", "The gap of a halide in r²SCAN+rVV10 is typically 25 to 35% too narrow, by our tests."], "structure": {"cell": {"a": 6.278, "c": 5.898}, "sites": [["Li", "2c", "1/3", "2/3", 0], ["Sn", "1a", 0, 0, 0], ["Cl", "6k", 0.3216, 0, 0.2353]], "relaxed_in": "r²SCAN+rVV10", "starting_structure": "a calculated one, made by putting other elements into a structure from the Materials Project or the Crystallography Open Database and relaxing it with the learned potential PET-OMat"}, "values": {"electron_mass_mₑ": 0.89, "electron_masses_by_direction_mₑ": {"in the ab plane": 0.97, "along c": 0.77}, "electron_density_of_states_mass_mₑ": 0.96, "effective_density_of_conduction_states_at_300_K_per_cm3": 2.4e+19, "conduction_bottom_at": "Γ", "distance_to_the_next_conduction_band_eV": 3.54, "hole_mass_mₑ": 3.3, "hole_masses_by_direction_mₑ": {"in the ab plane": 10, "along c": 1.4}, "hole_density_of_states_mass_mₑ": 7.3, "effective_density_of_valence_states_at_300_K_per_cm3": 4.9e+20, "valence_top_at": "Γ", "distance_to_the_next_valence_band_eV": 0.01}, "ground_state": {"method": "r²SCAN+rVV10", "program": "dft", "energy_above_hull_meV_per_atom": 0, "magnetic_order": "none"}, "run_times": {"this_property": ["r²SCAN+rVV10 single point with band energies, 2 runs (9 atoms, 4×4×4 k-mesh): 4 s (bands at 1 k-point) and 6 s (bands at 44 k-points) on 4 vCPUs (AMD EPYC).", "r²SCAN+rVV10 single point with band energies, 4 runs (9 atoms, 4×4×4 k-mesh): from 5 s (bands at 164 k-points) to 6 s (bands at 320 k-points) on 16 vCPUs (AMD EPYC), summing to 22 s.", "BoltzTraP2, band interpolation and Boltzmann transport (9 atoms, 7 bands, 422 irreducible k-points): 7 s on 4 vCPUs (Intel Xeon).", "Together these used 7.0 vCPU-minutes."]}}